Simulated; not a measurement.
{"formula": "Ni2Au8Zn", "space_group": "C2/m", "property": "orbital make-up of the electronic states", "method": {"name": "r²SCAN, with Löwdin's projections of the states", "program": "our DFT code", "known_error": "In our tests on 61 crystals, our DFT code and VASP agreed within 0.05 eV on a centre and 1 point on a share nine times in ten, but another choice of orbitals often changes a share by 10 to 60% of itself, and typically moves a centre by 0.1 eV, or by 0.3 for an early metal's d and 0.7 for a metal's p."}, "notes": ["Our DFT code projects the states on free atoms' orbitals, made orthogonal by Löwdin's method, and our own script averages over energy, so counts and shares are approximate.", "A shell's centre is the mean energy of the middle 80% of its filled states, over all its element's atoms, and its marks are the means around their 10% and 90% points. Its count includes its share of the bonds, so a formally empty shell has one too.", "In our tests against measurement (in arXiv:1505.05245 and arXiv:2007.11150), r²SCAN put the d states of Zn and Cd 1.6 to 3.2 eV too high.", "Energies are from the Fermi level, and states are counted down to −12 eV, or −17 for Zn 3d. A shell may have gaps between its marks, so its centre is a mean and needn't be a level. Weight in a distant band can pull a mark far out, and the centre too.", "Densities of states are of both spins, and are converged to about 5%, except beside narrow peaks and in dips. Those at the Fermi level are averaged over about 0.1 eV, so beside a steep edge they take in its tail.", "The rest of the states lies in shells that aren't named, such as most elements' outer s, or in no orbital, as between the atoms. Most metals' empty p shells aren't projected on, so their neighbours' counts and shares take in part of that weight.", "These states are calculated without spin–orbit coupling, which would split Au 5d."], "caution": "The crystal's structure or ground state is in some doubt; see the notes after the results.", "structure": {"cell": {"a": 13.959, "b": 4.128, "c": 6.433, "beta": 108.78}, "sites": [["Ni", "4i", 0.2745, 0, 0.3642], ["Au", "4i", 0.1024, 0, 0.4597], ["Au", "4i", 0.1794, 0, 0.9257], ["Au", "4i", 0.3544, 0, 0.7954], ["Au", "4i", 0.4535, 0, 0.2697], ["Zn", "2a", 0, 0, 0]], "relaxed_in": "r²SCAN", "starting_structure": "a calculated one from the Alexandria database"}, "values": {"filled_shells": {"Ni 3d": {"electrons_per_atom": 9.0, "centre_eV": -1.04, "lower_mark_eV": -3.1, "upper_mark_eV": -0.4}, "Au 5d": {"electrons_per_atom": 9.7, "centre_eV": -4.58, "lower_mark_eV": -6.5, "upper_mark_eV": -2.5}, "Zn 3d": {"electrons_per_atom": 10.0, "centre_eV": -7.77, "lower_mark_eV": -8.0, "upper_mark_eV": -6.7}}, "states_at_the_fermi_level_per_eV_per_atom": 0.45, "mean_states_per_eV_per_atom_in_ranges_from_the_fermi_level": {"−1.5 to 0 eV": 1.17, "−0.3 to 0 eV": 0.57, "0 to 0.3 eV": 0.4, "0 to 1.5 eV": 0.32}, "shares_at_the_fermi_level_percent": {"Ni 3d": 48, "Au 5d": 16, "the rest": 36}, "states_at_the_fermi_level_per_eV_per_atom_of_its_element": {"Ni 3d": 1.19, "Au 5d": 0.098, "Zn 3d": 0.004}}, "ground_state": {"method": "r²SCAN", "program": "our DFT code", "energy_above_hull_meV_per_atom": 64, "magnetic_order": "antiferromagnetic", "kind_of_order_is_decided_in_this_method": false}, "notes_on_the_results": {"notes": ["Within 1.5 eV of the Fermi level the density of states, per eV and atom and averaged over about 0.1 eV, is highest (1.67) at −0.70 eV. It stays above half of that from −1.43 to −0.33 eV. Within 1.5 eV of the Fermi level it is lowest (0.26) at +1.45 eV.", "The remaining notes are on the crystal's structure and ground state.", "The magnetic order is undecided, since the lowest states are too close to rank with confidence. Only some starts reach its moments, and DFT often gives such a metal moments that the real one lacks, so this one's may not be real."]}, "run_times": {"this_property": ["Our DFT code, r²SCAN single point with density of states (22 atoms, 180 k-points, 1,100-point k-mesh for the density of states, spin-polarised): 20 min on 16 vCPUs (Intel Xeon)."]}}